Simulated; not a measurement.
{"formula": "AgZn3GaS5", "space_group": "P1", "property": "surface energy and band edges", "of": {"face": "(0 0 1)", "terminations": ["AgZnS2, with S at 1.79 Å, ZnGa at 1.92 Å, S at 2.07 Å, AgZnS2 at 3.86 Å and ZnGaS at 5.79 Å beneath it as cut", "Zn2S, with S at 0.18 Å beneath it as cut"]}, "method": {"name": "r²SCAN on a slab", "program": "dft"}, "notes": ["The cut breaks 7.1 Zn–S (2.29 to 2.36 Å) and 2.4 Ag–S (2.55 Å) bonds per nm², for the two new faces together.", "The slab's two sides differ, so its energy and stress are their means, and any pair of numbers is in the order of the terminations.", "The slab is bare and stoichiometric. A learned potential (PET-OMat) chose its cut.", "The remaining notes are on the crystal's structure and ground state.", "r²SCAN puts Cu's and Ag's filled d levels too high, so such a compound's gap is typically 0.6 to 1.1 eV too narrow, and can close."], "caution": "Some of these results are doubtful; see the notes after them.", "structure": {"cell": {"a": 6.339, "b": 6.667, "c": 10.193, "alpha": 70.97, "beta": 90, "gamma": 89.96}, "sites": [["Ag", "1a", 0, 0, 0], ["Ag", "1a", 0.4981, 0.1329, 0.4015], ["Zn", "1a", 0.0056, 0.7866, 0.407], ["Zn", "1a", 0.0064, 0.4077, 0.1982], ["Zn", "1a", 0.497, 0.3434, 0.9973], ["Zn", "1a", 0.5087, 0.9243, 0.8072], ["Zn", "1a", 0.512, 0.5241, 0.6027], ["Zn", "1a", 1.0029, 0.596, 0.8029], ["Ga", "1a", 0.0052, 0.1915, 0.6002], ["Ga", "1a", 0.5057, 0.7268, 0.2027], ["S", "1a", 0.1007, 0.1283, 0.4016], ["S", "1a", 0.1356, 0.5154, 0.6051], ["S", "1a", 0.1349, 0.3567, 1.0011], ["S", "1a", 0.1393, 0.9303, 0.784], ["S", "1a", 0.1457, 0.7206, 0.2161], ["S", "1a", 0.6025, 0.9985, 0.0085], ["S", "1a", 0.6338, 0.6, 0.7976], ["S", "1a", 0.6369, 0.7737, 0.4], ["S", "1a", 0.6377, 0.4181, 0.1877], ["S", "1a", 0.6456, 0.1926, 0.6179]], "relaxed_in": "r²SCAN", "starting_structure": "a calculated one from the Materials Project", "slab": {"atoms": 60, "thickness_A": 28.9, "surface_cell": {"a": 6.34, "b": 6.67, "gamma": 90.0}}}, "values": {"mean_surface_energy_J_per_m2": null, "ionisation_energy_eV": null, "electron_affinity_eV": null}, "ground_state": {"method": "r²SCAN", "program": "dft", "energy_above_hull_meV_per_atom": 13, "magnetic_order": "none"}, "notes_on_the_results": {"notes": ["As cut, the slab has an electric field inside, from a polar cut or from charge that passes between its sides, and it wasn't relaxed. Another termination of this face needn't have one. Such a field tilts a slab's levels, and makes its energy depend on its thickness. So its figures are unreliable, and none is given as a value."], "on_the_method": {"known_error": "None applies, since it gives no value."}}, "run_times": {"this_property": ["The learned potential PET-OMat, first guess at the structure, which DFT may not use (20 atoms): 10 s on 4 vCPUs (AMD EPYC).", "The learned potential PET-OMat, screening and relaxations of candidate slabs, 6 runs (at most 128 atoms): from 86 s (1 face) to 9.2 min (19 faces) on 16 vCPUs, summing to 21 min.", "r²SCAN single point, 27 runs: from 15 s (20 atoms, 64 k-points) to 13 min (100 atoms, 36 k-points, cell with vacuum) on 16 vCPUs (AMD EPYC), summing to 81 min.", "r²SCAN single point, 4 runs (20 atoms): from 20 s (32 k-points) to 39 s (48 k-points) on 4 vCPUs, summing to 1.8 min.", "r²SCAN relaxation in a fixed cell, 2 runs (3 k-points, cell with vacuum, 5 steps): 58 s (80 atoms) and 99 s (120 atoms) on 16 vCPUs (AMD EPYC).", "r²SCAN single point with band energies (120 atoms, 8 k-points, bands at 11 k-points, cell with vacuum): 6.6 min on 16 vCPUs (AMD EPYC).", "r²SCAN single point with band energies, 2 runs (20 atoms, 24 k-points, bands at 1 k-point): 31 s each on 4 vCPUs (AMD EPYC).", "HSE06 single point (20 atoms, 24 k-points): 31 s on 16 vCPUs (AMD EPYC).", "HSE06 single point (80 atoms, 2 k-points, cell with vacuum): 26 min on 16 vCPUs (AMD EPYC).", "Together these used 37 vCPU-hours.", "These runs were for 11 cuts of its faces together."]}}